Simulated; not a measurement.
{"title": "A matched pair for the selective deposition of Ru: RuCp₂, with no inhibitor, on Co(0001) and on SiO₂", "precursor": "RuCp₂ [bis(cyclopentadienyl)ruthenium]", "co-reactant": "H₂ [hydrogen]", "series": ["Selective deposition: RuCp₂ [bis(cyclopentadienyl)ruthenium], with no inhibitor, on two surfaces. The first is each member in turn, and the second is amorphous SiO₂ with 4.1 OH per nm²", "Selective deposition: each precursor, with no inhibitor, on two surfaces. The first is bare Co(0001), and the second is amorphous SiO₂ with 4.1 OH per nm²"], "method": "Plane-wave PAW DFT, on periodic slabs. Learned potentials quenched any glass and proposed the poses and paths, and r²SCAN+rVV10 refined the lowest, so it gives the structures, bond lengths and charges. The other functionals' energies are single points on those structures, with hybrids only where the slab has a gap. A lower pose or path may exist, and only a few sorts of first reaction were searched.", "known_errors": "Such calculations failed our test of whether they predict a measured selectivity. A kinetic rule, which we fixed beforehand, turned their energies into a call of growth on one surface, on the other, or with no selectivity. It was right for 22 of 50 published cases (44%), where always saying “no selectivity” is right for 25. Of the 25 selective cases it got 6 and had 3 backwards, and it called 9 of the other 25 selective. Where all the functionals agreed it was right for 19 of 38. On 24 further cases it got 11, as does that same guess. This tests the slabs, the energies and that rule together, and says nothing of any one energy's accuracy. The simpler comparisons of rates that are given here weren't tested themselves, and neither they nor the methods' agreement should be read as a forecast of whether or where a film grows. Each surface is one small, ideal patch, which is taken to stay as it is. A rate is that of the most reactive site that was found, however scarce, so a face with few such sites can seem as reactive as one with many. Steps, grain boundaries, dirt, later reactions, the precursor's decomposition in the gas and the growth of nuclei are left out, so a ratio of first steps' rates isn't a film's selectivity. This method's transition states missed our check against measurements: r²SCAN+rVV10 put 18 of 19, mostly of small molecules on silicon and metals, lower against the gas than experiments do, and was off by 0.38 eV on average (76% of their mean size, or 3.7 decades in a rate at 250 °C), and rev-vdW-DF2 by 0.30 eV (59%). A second check judged r²SCAN+rVV10's mean errors by pass marks that we fixed beforehand. Its measurements are mostly of small molecules, and its desorptions mostly of weakly bound ones, near 200 K. The 55 free-energy barriers to desorption from metals were 22% off, mostly too high, which passes, but is no better than guessing one value for all (rev-vdW-DF2 was 30% off, mostly too low, and misses). Without Au and Ag r²SCAN+rVV10's error is 32%, which would miss. The 31 on bare oxides and graphite were 18% off, which passes (rev-vdW-DF2 was 29% off, and misses). The 20 prefactors of desorption were 1.5 decades off, mostly too high, which only just passes, but is no better than guessing one value for all. The 16 free-energy barriers to a first reaction on metals were 26% off, mostly too low, which misses (rev-vdW-DF2 was 26% off, mostly too low, and misses). The 14 free-energy barriers to a layer's decomposition on metals were 51% off, mostly too high, which misses, and is no better than guessing one value for all (rev-vdW-DF2 was 50% off, and misses). The worst was four times too high, in a perfect layer that left its fragments no free site, and 3 more layers gave no value. The 10 chances that a precursor reacts at a collision were 4.2 decades off, too high in 8, which misses, and is no better than guessing one value for all (rev-vdW-DF2 was 4.0 decades off, too high in 8, and misses). About half of those references are our estimates from the dose that saturates a face, whereas the calculation is for its best site. The 12 chances that H₂ or CH₄ reacts at a collision with a metal were 1.6 decades off, too high in 12, which passes (rev-vdW-DF2 was 1.0 decades off, too high in 10, and passes). The 43 full layers' densities were 27% off, which misses. On metals the outcome was right for 42 of 43 molecules that react on heating, and 18 of 27 that leave whole, which misses. Another 5 of its slowest cases hadn't ended. No rate was checked for a precursor of Mo, Ru or Hf, on a native oxide, or for any precursor on a layer. The SiO₂ slab isn't in its lowest form. The values here count from the slab as it was prepared, unless they say otherwise.", "definitions": "Energies are electronic ones, in eV, with no zero-point term. A binding energy, a top and a reaction energy count from the surface and the molecule apart, and are negative where they lie lower. A reaction's top is its highest saddle, or what stands in for one, and its products may lie higher still. Its barrier is that top above the whole molecule's bound state, as it's given. No barrier was searched between that state and the gas or a path's start, so the desorption barrier is taken as the binding's size. A reaction's values are those of the site where its path was followed, and its product may lie lower at another. A table of the fastest reaction's rates takes each method's own fastest at each temperature. Where an earlier saddle is given, though, it does lie between the gas and the bound state, and the top is the highest after it. A star marks what is bound to the surface, and ·H a molecule or ligand that has taken up a hydrogen.", "rates": {"about": "Rates are by transition-state theory, from each named method's energies on r²SCAN+rVV10's structures, with a value for each temperature. The spread is the range of the methods' logarithms. rev-vdW-DF2 and optB88-vdW are close kin, so their agreement shows little. Gases are ideal, with their translation, rigid rotation, symmetry number and spin. Calculated vibrations are r²SCAN+rVV10's harmonic ones, of the whole molecule and of the surface's light atoms that it engages. A small imaginary one counts as real, and any under 50 cm⁻¹ is raised to that. Estimated vibrations come from a rule of ours, which turns a gas's rigid motions into soft vibrations and is fitted to calculated ones, so their prefactors are only typical ones. On 919 calculated states, most of them outside that fit, it misses the free energy's thermal part by 12% on average (about 13-fold in a rate at 280 °C), and by far more with bulky ligands, so it's shifted to match a like calculated state where there is one. Every site is taken to cover 0.2 nm², to match the calculated one, to ignore its neighbours and to trap each molecule that strikes it while it's empty. Desorption follows from that by detailed balance. Where an earlier saddle lies between the gas and the bound molecule, desorption has to cross that too. “At once” marks a constant over kT/h, about 10¹³ s⁻¹, where this theory fails and no spread is given. A reaction's rate is how fast an unreacted site is converted for good, if that were its only reaction. A product can fall back until its by-product leaves, or until a further step uses it up, which is assumed to take a second. Only the time that a site spends unreacted is counted, so a rate can exceed that step's. An H atom that splits off an arriving molecule on a metal is assumed not to return. The rate includes the wait for a molecule, so it can't exceed the collisions, and methods that all reach that limit may still differ on the barrier. Tunnelling, other conformers and a weakly bound molecule's free gliding are left out, so the spread isn't the whole error. These are single steps on an ideal face, and not rates of growth.", "celsius": [150, 250, 350], "pressures_Pa": {"precursor": 10, "co-reactant": 100}}, "surfaces": {"Co(0001)": {"is": "bare Co(0001)", "work_function_eV": {"r²SCAN+rVV10": 5.11}}, "SiO₂": {"is": "amorphous SiO₂ with 4.1 OH per nm²", "note": "This is one patch of 1.5 nm² of one glass, whose sites differ from each other and from other patches'. It has strained small rings, and hollows about 5 Å deep.", "slab's_band_edges_from_the_vacuum_eV": {"r²SCAN+rVV10": {"highest_filled": -8.15, "lowest_empty": -1.93}, "HSE06-D3(BJ)": {"highest_filled": -9.09, "lowest_empty": -1.75}}}}, "co_reactant_on_the_clean_surface": {"Co(0001)": {"cell": "0.84 nm², 64 atoms before the gas, 3×3 k-points and 510 eV", "whole_molecule": {"shortest_distances_Å": {"its H to the face's Co": 1.62}, "its_most_stretched_bond": "H–H, by 18%", "bader_charge_of_the_bound_molecule_e": -0.08, "binding_energy_eV": {"r²SCAN+rVV10": -0.34, "rev-vdW-DF2": -0.27, "optB88-vdW": -0.21, "spread": "0.13 eV (38%)"}, "vibrations": "calculated", "desorption": {"log10_prefactor_per_second_at_250_C": 14.1, "log10_rate_constant_per_second": {"r²SCAN+rVV10": [10.8, 11.4, 11.9], "rev-vdW-DF2": [11.6, 12.1, 12.4], "optB88-vdW": [12.4, 12.7, 12.9], "spread": [1.6, 1.3, 1.0]}}}, "fastest_reaction_by_r²SCAN+rVV10_at_250_C": {"equation": "H₂ → H* + H*", "doubts": ["Some of these results are doubtful; see the notes after them."], "sort": "scission of its H–H bond", "lengths_at_its_top_Å": {"H–H, parting": 1.14}, "bader_charge_of_the_gas's_atoms_at_its_end_e": -0.71, "barrier_eV": {"r²SCAN+rVV10": 0.06, "rev-vdW-DF2": 0.06, "optB88-vdW": 0.09, "spread": "0.03 eV"}, "top_eV": {"r²SCAN+rVV10": -0.27, "rev-vdW-DF2": -0.21, "optB88-vdW": -0.11, "spread": "0.16 eV (59%)"}, "reaction_energy_eV": {"r²SCAN+rVV10": -1.28, "rev-vdW-DF2": -0.98, "optB88-vdW": -0.89, "spread": "0.39 eV (30%)"}, "vibrations": "calculated", "notes_on_the_results": {"doubts": ["By r²SCAN+rVV10 at 250 °C its H could return within a second, so its rate holds only if that H is carried off."]}}, "log10_rate_of_the_fastest_reaction_per_site_per_second": {"r²SCAN+rVV10": [6.3, 6.2, 6.2], "rev-vdW-DF2": [6.2, 6.2, 6.1], "optB88-vdW": [6.1, 6.0, 5.9], "spread": [0.2, 0.2, 0.3]}}}, "co_reactant_on_what_the_precursor_leaves_at_250_C": {"SiO₂": {"the_fragment": "It's the product of O–H* + RuCp₂ → O–Ru(C₅H₅)* + CpH. The fragment is taken as given. An atom that is called the face's may be the fragment's.", "cell": "1.45 nm², 111 atoms before the gas, 1×1 k-points and 540 eV", "whole_molecule": {"shortest_distances_Å": {"its H to the face's Ru": 1.76}, "its_most_stretched_bond": "H–H, by 13%", "bader_charge_of_the_bound_molecule_e": -0.02, "binding_energy_eV": {"r²SCAN+rVV10": -0.39, "rev-vdW-DF2": -0.32, "optB88-vdW": -0.32, "HSE06-D3(BJ)": -0.38, "ωB97M-V": -0.4, "spread": "0.08 eV (21%)"}, "vibrations": "calculated", "desorption": {"log10_prefactor_per_second_at_250_C": 15.2, "log10_rate_constant_per_second": {"r²SCAN+rVV10": [11.8, 12.4, 12.9], "rev-vdW-DF2": [12.6, "at once", "at once"], "optB88-vdW": [12.6, "at once", "at once"], "HSE06-D3(BJ)": [11.9, 12.5, 13.0], "ωB97M-V": [11.7, 12.3, 12.8], "spread": [0.9, null, null]}}}, "fastest_reaction_by_r²SCAN+rVV10_at_250_C": {"equation": "Ru(C₅H₅)* + H₂ → RuH* + CpH", "doubts": ["Some of these results are doubtful; see the notes after them."], "sort": "transfer of its hydrogen to the fragment's C₅H₅", "lengths_at_its_top_Å": {"H–H, parting": 3.1, "H–C, forming": 1.1, "Ru–H, forming": 1.58}, "barrier_eV": {"r²SCAN+rVV10": 1.33, "rev-vdW-DF2": 1.29, "optB88-vdW": 1.24, "HSE06-D3(BJ)": 1.42, "ωB97M-V": 1.52, "spread": "0.28 eV (21%)"}, "top_eV": {"r²SCAN+rVV10": 0.94, "rev-vdW-DF2": 0.97, "optB88-vdW": 0.92, "HSE06-D3(BJ)": 1.04, "ωB97M-V": 1.13, "spread": "0.21 eV (22%)"}, "reaction_energy_with_the_by_product_in_the_gas_eV": {"r²SCAN+rVV10": 4.0, "rev-vdW-DF2": 4.14, "optB88-vdW": 4.1, "HSE06-D3(BJ)": 3.87, "ωB97M-V": 3.74, "spread": "0.40 eV (10%)"}, "the_same_with_the_product_settled_to_a_lower_form_which_the_rates_do_not_use_eV": {"r²SCAN+rVV10": 2.6, "rev-vdW-DF2": 2.95, "optB88-vdW": 2.92, "HSE06-D3(BJ)": 2.49, "ωB97M-V": 2.49, "spread": "0.46 eV (18%)"}, "desorption_barrier_of_the_by_product_eV": {"r²SCAN+rVV10": 4.0, "rev-vdW-DF2": 4.05, "optB88-vdW": 4.04, "HSE06-D3(BJ)": 3.75, "ωB97M-V": 3.51, "spread": "0.54 eV (14%)"}, "vibrations": "calculated", "log10_prefactor_per_second_at_250_C": 12.4, "notes_on_the_results": {"doubts": ["By r²SCAN+rVV10 at 250 °C its product mostly falls back, so its rate rests on the assumed further step, and would be higher if that is quicker.", "Another proposed path, which might be lower, came to nothing in DFT."]}}, "log10_rate_of_the_fastest_reaction_per_site_per_second": {"r²SCAN+rVV10": [-12.3, -11.9, -11.7], "rev-vdW-DF2": [-13.2, -12.7, -12.3], "optB88-vdW": [-12.9, -12.4, -12.1], "HSE06-D3(BJ)": [-13.6, -12.9, -12.5], "ωB97M-V": [-15.0, -14.1, -13.5], "spread": [2.7, 2.2, 1.8]}, "other_reactions": [{"equation": "Ru(C₅H₅)* + H₂ → RuH(C₅H₅)* + H*, with that H on an atom that held the fragment", "r²SCAN+rVV10": {"top_eV": 0.51, "reaction_energy_eV": 0.4}, "notes_on_the_results": {"doubts": ["At 250 °C its product mostly falls back."]}}]}}, "comparison": {"about": "These are calculated steps on ideal slabs, and no forecast of whether or where a film grows, even where the methods agree. A rule that we built on such steps called 22 of 50 published cases of selective deposition rightly (44%), where always saying “no selectivity” gets 25. What follows comes from the same states as the rates above. The precursor's uptake is how often an empty site gains it for at least a second. Where the bound molecule stays that long, every collision is assumed to count, less any that a calculated saddle before that state turns back. Otherwise it's the collisions times the chance of its likeliest reaction that leaves its central atom there. It has a range where a product can fall back or carry that atom off, or where the whole molecule, if it ignored its neighbours, would fill most sites but leaves within a second, as the further step that uses that state up takes a second or no time. Where r²SCAN+rVV10 has a by-product leave within that second, its calculated exit is the further step, and gives no range.", "log10_of_the_precursor's_uptake_on_Co(0001)_over_that_on_SiO₂": {"r²SCAN+rVV10": ["12.3 to 17.2", 14.6, 12.2], "rev-vdW-DF2": ["13.1 to 17.4", 14.6, 12.2], "optB88-vdW": ["8.4 to 13.1", 11.6, 9.5], "spread": [4.7, 3.0, 2.7]}, "at_250_C": "By r²SCAN+rVV10, on Co(0001) the precursor is taken up by reacting (RuCp₂ → C₁₀H₉Ru* + H*, by C–H scission), at about 10^4 s⁻¹. On Co(0001) part of that reaction's way has no calculated top, so the rate may be too high. On Co(0001) that holds only if the H that it loses doesn't return. On SiO₂ the precursor is taken up by reacting (O–H* + RuCp₂ → O–Ru(C₅H₅)* + CpH), at under 10^-10 s⁻¹. Its calculated uptake is at least tenfold faster on Co(0001) by all 3 methods."}, "run_times": {"about": "Measured hours of all the calculations that this pair draws on, most of which other records share. A card is a GPU.", "programs": ["dft", "dft", "PET-MAD-S 1.6.0", "PET-OMat-S 1.0.0", "simple-dftd3 1.7"], "r²SCAN+rVV10": {"core_hours": 1604.15, "card_hours": 0.21}, "rev-vdW-DF2": {"core_hours": 32.14}, "optB88-vdW": {"core_hours": 27.65}, "HSE06-D3(BJ)": {"core_hours": 29.04, "card_hours": 0.06}, "ωB97M-V": {"core_hours": 95.82, "card_hours": 0.15}, "searches, and other runs": {"core_hours": 205.4, "card_hours": 0.12}}}